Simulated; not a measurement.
{"formula": "CuGa3As2Se2", "space_group": "P-4m2", "property": "Pockels effect", "method": {"name": "r²SCAN perturbation theory for χ⁽²⁾, the Raman tensors, the Born charges and the vibrations at Γ, in a clamped cell at 0 K and at low optical frequency", "program": "The DFT code, with our own scripts for combining those by Veithen, Gonze and Ghosez's formula", "known_error": "The error of these figures isn't known, since our tests against measurement counted no such run."}, "notes": ["Copper's filled 3d levels lie too high in r²SCAN, which often makes the gap far too narrow, so the electrons' response may be several times too large.", "The remaining notes are on the crystal's structure and ground state.", "r²SCAN puts Cu's and Ag's filled d levels too high, so such a compound's gap is typically 0.6 to 1.1 eV too narrow, and can close."], "values": {"largest_r_pm_per_V": null, "largest_n3r_pm_per_V": null, "largest_n3r_over_the_permittivity_along_the_field_pm_per_V": null}, "structure": {"cell": {"a": 3.976, "c": 11.282}, "sites": [["Cu", "1a", 0, 0, 0], ["Ga", "1d", 0, 0, 0.5], ["Ga", "2f", 0.5, 0.5, 0.2484], ["As", "2g", 0, 0.5, 0.3737], ["Se", "2g", 0, 0.5, 0.8801]], "relaxed_in": "r²SCAN", "starting_structure": "a calculated one, made by putting other elements into a structure from the Materials Project or the Crystallography Open Database and relaxing it with the learned potential PET-OMat"}, "ground_state": {"method": "r²SCAN", "program": "dft", "energy_above_hull_meV_per_atom": 9, "magnetic_order": "none"}, "notes_on_the_results": {"notes": ["This run failed a check, so its figures are only in these notes, as calculated, and aren't given as values. In r²SCAN the gap is only 0.30 eV, which is too small for us to rely on a response of third order. In r²SCAN the least direct gap is only 0.30 eV, which is too small for us to rely on a response of third order. In r²SCAN the least direct gap is only 0.30 eV, which is too small for us to rely on the response to a field.", "The electrons' response keeps r²SCAN's own gap, which is about 0.3 eV on its k-mesh, though a mesh can miss the band edges. The cell is clamped, as above its acoustic resonances, so the part that a piezoelectric strain adds is left out.", "r in pm/V, with its electrons' and its ions' parts in brackets, and x, y and z along a, b and c: r₁₃ = −5.12 (−5.70, +0.58), r₅₁ = −4.68 (−5.68, +0.99), and symmetry gives the rest.", "The largest coefficient for any polarisation of the light and direction of the field is 5.59 pm/V, for light polarised at θ = 58° from z and φ = 0° from x, and a field at θ = 49° from z and φ = 0° from x. The clamped permittivity along that field is 13.7.", "Of that coefficient, taken as positive, the electrons give +6.54 pm/V and the ions −0.95. The ions' largest parts come from the vibrations at 215 cm⁻¹ (−0.57 pm/V, with its kinetic energy 54% on Se and 46% on Ga), 186 cm⁻¹ (+0.36 pm/V, with 55% on Se and 43% on Cu) and 265 cm⁻¹ (−0.31 pm/V, with 52% on As and 48% on Ga).", "The electrons' refractive index n at low frequency is 3.377 for light polarised across c and 3.385 along it. A field E changes the refractive index n by −n³rE/2.", "The product n³r reaches 216 pm/V, for about the same light and field as r.", "The ratio of n³r to the clamped permittivity along the field reaches 15.9 pm/V, for about the same light and field as r."]}, "run_times": {"this_property": ["r²SCAN DFPT Raman tensors and χ⁽²⁾ with their ground state (8 atoms, 72 k-points, 980-point k-mesh for the density and further k-points of its own for the field's response): 9.3 min on 16 vCPUs (AMD EPYC).", "r²SCAN DFPT Γ-point phonons, permittivity and Born charges with their ground state (8 atoms, 200 k-points, 1,600-point k-mesh for the density and further k-points of its own for the field's response): 79 s on 16 vCPUs (AMD EPYC).", "Together these used 2.8 vCPU-hours."]}}